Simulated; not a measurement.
{"formula": "TmCu3Mn4O12", "space_group": "Im-3", "property": "Bader charges", "method": {"name": "r²SCAN+U (U = 3 eV on Cu and 1.7 eV on Mn), with Bader's analysis of the density", "program": "our DFT code", "known_error": "In our tests on ten compounds of lanthanides with 4f in the core, our DFT code's charge on the lanthanide was 0.03 to 0.08 e higher than VASP's, and no other element's differed by more."}, "notes": ["A Bader charge is not an oxidation state: in a salt it's usually smaller, and in an alloy it also counts how the atoms share the space.", "Our own script averages the atoms' charges, and gives any maximum of the density on a bond between two like atoms of a non-metal or metalloid to those atoms.", "Electrons between the atoms, as in an electride, count as an atom's unless the density has a maximum there.", "The remaining notes are on the crystal's structure and ground state.", "Tm is calculated as trivalent, with its 4f electrons held in the core, so their moment and levels are left out. Its PAW file is pslibrary's, regenerated with an added f projector that was set by agreement with VASP.", "r²SCAN+U can choose the wrong magnetic order, or give one to a crystal that really has none."], "caution": "The crystal's structure or ground state is in some doubt; see the notes after the results.", "structure": {"cell": {"a": 7.241}, "sites": [["Tm", "2a", 0, 0, 0], ["Cu", "6b", 0, 0.5, 0.5], ["Mn", "8c", 0.25, 0.25, 0.25], ["O", "24g", 0, 0.1772, 0.2959]], "relaxed_in": "r²SCAN+U (U = 3 eV on Cu and 1.7 eV on Mn)", "starting_structure": "a calculated one from the Materials Project"}, "values": {"mean_charges_e": {"Tm": 2.24, "Cu": 1.21, "Mn": 1.98, "O": -1.15}, "mean_basin_volumes_Å3": {"Tm": 11.4, "Cu": 9.4, "Mn": 6.7, "O": 10.3}}, "ground_state": {"method": "r²SCAN+U", "program": "our DFT code", "energy_above_hull_meV_per_atom": 12, "magnetic_order_without_4f_moments": "ferrimagnetic"}, "notes_on_the_results": {"notes": ["The remaining notes are on the crystal's structure and ground state.", "The ground state's Fermi level lies about 0.6 eV above a gap of about 0.4 eV, with 1 electron between them for every 20 atoms.", "The crystal comes out as a metal with its U, which suits insulators: a U favours moments, and an order of charges or orbitals that would open a gap can be missed."]}, "run_times": {"this_property": ["Our DFT code, r²SCAN+U single point with Bader charges (20 atoms, 8×8×8 k-mesh, spin-polarised): 28 s on 16 vCPUs (AMD EPYC)."]}}